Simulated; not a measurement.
{"title": "Al dissolved in Ni₃Si", "series": ["Al in silicides, between the sites", "Al in silicides, on a metal's site", "Al in silicides, on a non-metal's site", "Guests in Ni₃Si, between the sites", "Guests in Ni₃Si, on the Ni site", "Guests in Ni₃Si, on the Si site"], "method": "Plane-wave PAW DFT in our DFT code, in a neutral periodic cell of the ideal crystal, of fixed size, at 0 K, with no zero-point energy or spin–orbit coupling. The learned potential PET-MAD-S 1.6 proposed starting structures, and gives none of the values. r²SCAN relaxed them with quicker settings: a 2×2×2 k-mesh, a smearing of 0.2 eV, coarser grids, larger cores for a host's late metals, and plane waves that fade out around 390 eV. r²SCAN's energies are single points at those structures, on a 7×7×7 mesh (interpolated from a coarser one) with that cutoff at 510 eV and a search for lower electronic and magnetic states, and are extrapolated from a smearing of 0.1 eV to none. PBEsol, RPBE and optB86b-vdW gave single points on the coarse mesh, with spin only where r²SCAN has moments and with those structures stretched to each one's own lattice, and take r²SCAN's correction for the mesh.", "definitions": "A solution energy is that of putting one guest atom in the crystal, and is positive where that costs energy. The guest comes from face-centred cubic Al. A removed host atom goes to a reservoir at either of two limits. Each is where the host meets that pure element (face-centred cubic Ni; diamond-cubic Si) or, if that comes first, where the other element's vacancies cost nothing. Each method has its own limits, which are named as in r²SCAN. These are outer bounds, which ignore antisites, the host's other compounds and any that the guest would form. A relaxation volume is by how much the defect would swell a free crystal, from the cell's pressure. The strain energy is roughly what that swelling would take off the solution energy, and hasn't been taken off. A route's highest saddle includes the making of any vacancy, and so is its activation energy in equilibrium, along its easiest direction. Routes and sites that aren't listed aren't compared, and may be lower.", "known_errors": "These solution energies haven't been checked against measurements. Interstitials' barriers in compounds haven't been checked against measurements. In compounds, activation energies were on average 51% off the measured ones, and 9 of 10 were too high. That misses our mark for the values. In tests, a final mesh 1.6 times as dense moved 9 solution energies by 0.03 eV on average (0.9% of their size, and 0.06 eV at most). Cells of twice the size moved 15 solution energies by 0.05 eV on average (1.4% of their size, and 0.19 eV at most). VASP in our DFT code's place moved 9 solution energies by 0.01 eV on average (0.3% of their size, and 0.03 eV at most).", "doubts": ["Some of these results are doubtful; see the notes after them."], "host": {"name": "Ni₃Si", "structure": "Cu₃Au type", "space_group": "Pm-3m (221)", "r²SCAN lattice constants, Å": [3.464, 3.464, 3.464], "r²SCAN bulk modulus, GPa": 240, "supercell": "108 sites, at least 10.39 Å from their images", "formation energy, eV per atom": {"r²SCAN": -0.43, "PBEsol": -0.53, "RPBE": -0.43, "optB86b-vdW": -0.45}, "r²SCAN mean Bader charges, e": {"Ni": -0.16, "Si": 0.47}, "r²SCAN chemical potentials, in eV from the pure elements'": {"Ni-rich": {"Ni": 0.0, "Si": -1.74}, "Si-rich": {"Ni": -0.58, "Si": 0.0}}}, "sites": {"on the Ni site": {"solution energy, eV": {"against pure Ni": {"r²SCAN": -0.49, "PBEsol": -0.38, "RPBE": -0.45, "optB86b-vdW": -0.45}, "Ni-rich": {"r²SCAN": -0.49, "PBEsol": -0.38, "RPBE": -0.45, "optB86b-vdW": -0.45}, "Si-rich": {"r²SCAN": -1.07, "PBEsol": -1.09, "RPBE": -1.01, "optB86b-vdW": -1.05}}, "agreement": "r²SCAN, PBEsol, RPBE and optB86b-vdW put its value against pure Ni from -0.49 to -0.38 eV, a spread of 22% of r²SCAN's value.", "in r²SCAN": {"guest's nearest atoms' distances, Å": {"Ni": [2.42, 2.42, 2.42, 2.42, 2.42, 2.42, 2.42, 2.42], "Si": [2.59, 2.59, 2.59, 2.59]}, "guest's Bader charge, e": 2.21, "guest's Bader volume, Å³": 4.1, "guest's moment, μB": 0.0, "relaxation volume, Å³": 3.4, "those distances in the perfect crystal, Å": {"Si": [2.45, 2.45, 2.45, 2.45], "Ni": [2.45, 2.45, 2.45, 2.45, 2.45, 2.45, 2.45, 2.45]}, "guest's distance from the site, Å": 0.0, "largest move of a host atom, Å": 0.14, "strain energy of the fixed cell, eV": 0.01, "atoms around the guest (x y z from it, Å)": "Ni -1.74 0.00 1.68; Ni 1.74 0.00 1.68; Ni 0.00 -1.74 1.68; Ni 0.00 -1.74 -1.68; Ni -1.74 0.00 -1.68; Ni 0.00 1.74 -1.68; Ni 1.74 0.00 -1.68; Ni 0.00 1.74 1.68; Si -1.83 -1.83 0.00; Si 1.83 -1.83 0.00; Si -1.83 1.83 0.00; Si 1.83 1.83 0.00; Ni 0.00 0.00 3.43; Ni 0.00 0.00 -3.43; Ni -3.49 0.00 0.00; Ni 3.49 0.00 0.00; Ni 0.00 -3.49 0.00; Ni 0.00 3.49 0.00"}}, "on the Si site": {"solution energy, eV": {"against pure Si": {"r²SCAN": 0.05, "PBEsol": 0.28, "RPBE": 0.0, "optB86b-vdW": 0.02}, "Ni-rich": {"r²SCAN": -1.69, "PBEsol": -1.84, "RPBE": -1.71, "optB86b-vdW": -1.78}, "Si-rich": {"r²SCAN": 0.05, "PBEsol": 0.28, "RPBE": 0.0, "optB86b-vdW": 0.02}}, "agreement": "r²SCAN, PBEsol, RPBE and optB86b-vdW put its value against pure Si from 0.00 to 0.28 eV, a spread of 560% of r²SCAN's value.", "in r²SCAN": {"guest's nearest atoms' distances, Å": {"Ni": [2.48, 2.48, 2.48, 2.48, 2.48, 2.48, 2.48, 2.48, 2.48, 2.48, 2.48, 2.48]}, "guest's Bader charge, e": 2.12, "guest's Bader volume, Å³": 4.6, "guest's moment, μB": -0.02, "relaxation volume, Å³": 2.1, "those distances in the perfect crystal, Å": {"Ni": [2.45, 2.45, 2.45, 2.45, 2.45, 2.45, 2.45, 2.45, 2.45, 2.45, 2.45, 2.45]}, "guest's distance from the site, Å": 0.0, "largest move of a host atom, Å": 0.03, "strain energy of the fixed cell, eV": 0.0, "atoms around the guest (x y z from it, Å)": "Ni 0.00 1.75 -1.75; Ni 1.75 0.00 1.75; Ni -1.75 0.00 -1.75; Ni 0.00 -1.75 1.75; Ni 1.75 0.00 -1.75; Ni 1.75 1.75 0.00; Ni -1.75 0.00 1.75; Ni -1.75 1.75 0.00; Ni 0.00 -1.75 -1.75; Ni 0.00 1.75 1.75; Ni 1.75 -1.75 0.00; Ni -1.75 -1.75 0.00; Si 0.00 3.44 0.00; Si 3.44 0.00 0.00; Si 0.00 0.00 -3.44; Si -3.44 0.00 0.00; Si 0.00 -3.45 0.00; Si 0.00 0.00 3.45"}}, "added, as an interstitial": {"solution energy, eV": {"r²SCAN": 3.01, "PBEsol": 3.04, "RPBE": 2.49, "optB86b-vdW": 2.64}, "agreement": "r²SCAN, PBEsol, RPBE and optB86b-vdW put it from 2.49 to 3.04 eV, a spread of 18% of r²SCAN's value.", "in r²SCAN": {"form": "The guest is on a site of Ni, 0.07 Å from its centre. Empty or shared site: Ni (3.5 Å from the guest). An atom of Ni (3.6 Å from the guest) lies off the sites, 2.04 Å from an atom of Ni. An atom of Ni (3.6 Å from the guest) lies off the sites, 2.04 Å from an atom of Ni.", "guest's nearest atoms' distances, Å": {"Ni": [2.3, 2.3, 2.38, 2.38, 2.39, 2.39, 2.48, 2.48], "Si": [2.6, 2.6, 2.6, 2.6]}, "guest's Bader charge, e": 2.23, "guest's Bader volume, Å³": 4.0, "guest's moment, μB": 0.0, "relaxation volume, Å³": 21.9, "atoms around the guest (x y z from it, Å)": "Ni 0.00 -1.39 1.83; Ni 0.00 -1.39 -1.83; Ni 0.00 1.58 -1.78; Ni 0.00 1.58 1.78; Ni 1.75 1.63 0.00; Ni -1.75 1.63 0.00; Ni 1.69 -1.81 0.00; Ni -1.69 -1.81 0.00; Si 1.86 -0.05 -1.82; Si 1.86 -0.04 1.82; Si -1.86 -0.04 -1.82; Si -1.86 -0.05 1.82; Ni 0.00 3.31 0.00; Ni 3.47 -0.08 0.00; Ni -3.47 -0.08 0.00", "strain energy of the fixed cell, eV": 0.32}}}, "compared": {"Ni-rich": {"lowest of these sites": {"r²SCAN": "Si site", "PBEsol": "Si site", "RPBE": "Si site", "optB86b-vdW": "Si site"}, "each route's highest saddle over the guest on its lowest site, eV": {"as an interstitial": {"r²SCAN": 5.84, "PBEsol": 5.95, "RPBE": 5.15, "optB86b-vdW": 5.41}, "by Ni vacancies": {"r²SCAN": 3.78, "PBEsol": 4.13, "RPBE": 3.48, "optB86b-vdW": 3.75}}, "lowest of these routes": {"r²SCAN": "by Ni vacancies", "PBEsol": "by Ni vacancies", "RPBE": "by Ni vacancies", "optB86b-vdW": "by Ni vacancies"}}, "Si-rich": {"lowest of these sites": {"r²SCAN": "Ni site", "PBEsol": "Ni site", "RPBE": "Ni site", "optB86b-vdW": "Ni site"}, "each route's highest saddle over the guest on its lowest site, eV": {"as an interstitial": {"r²SCAN": 5.22, "PBEsol": 5.2, "RPBE": 4.46, "optB86b-vdW": 4.68}, "by Ni vacancies": {"r²SCAN": 2.0, "PBEsol": 1.97, "RPBE": 1.65, "optB86b-vdW": 1.81}}, "lowest of these routes": {"r²SCAN": "by Ni vacancies", "PBEsol": "by Ni vacancies", "RPBE": "by Ni vacancies", "optB86b-vdW": "by Ni vacancies"}}}, "notes_on_the_results": {"doubts": ["With the quicker settings r²SCAN also found a structure 0.12 eV under the lowest interstitial, in which the defect has come apart or disordered the host. It isn't counted.", "The route as an interstitial has doubts, which its own record lists.", "The route by Ni vacancies has doubts, which its own record lists."]}, "run_times": ["r²SCAN relaxation of the perfect supercell, in our DFT code (108 atoms): 38 s on 16 vCPUs (AMD EPYC).", "r²SCAN single points at the full cutoff, on the fine mesh with a search for lower electronic states, and on the coarse mesh, in our DFT code, 7 runs (108 to 109 atoms): 44 to 80 s each on one H100.", "single points in PBEsol, RPBE, optB86b-vdW, in our DFT code, 4 runs (108 to 109 atoms): 12 to 46 s each on one H100.", "relaxations of a reference crystal or molecule in each functional, in our DFT code, 8 runs (1 to 8 atoms): 6 to 23 s each on 8 vCPUs (AMD EPYC, Intel Xeon).", "a search for single sites' forms with the learned potential PET-MAD-S 1.6, which only proposes structures, 2 runs (108 atoms): 69 to 75 s each on 4 vCPUs (Intel Xeon).", "r²SCAN relaxations of one site, in our DFT code, 2 runs (108 atoms): 68 to 69 s each on 8 vCPUs (AMD EPYC 9755).", "a search for forms and paths with the learned potential PET-MAD-S 1.6, which only proposes structures (109 atoms): 2,714 s on 8 vCPUs (AMD EPYC).", "a stretch of the search for the lowest path, which is many r²SCAN relaxations and elastic bands, in our DFT code (109 atoms): 1,074 s on one H100."]}